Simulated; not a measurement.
{"formula": "K2U7O22", "space_group": "Pbam", "property": "electric field gradients and quadrupole couplings", "method": {"name": "r²SCAN", "program": "dft", "known_error": "In our tests on 74 crystals, 83 quadrupole couplings of various elements lay typically 10% from the measured ones, and within 25% four times in five, though small ones can be far off."}, "notes": ["The gradients are for atoms at rest. Vzz is the tensor's principal value of largest size. A coupling is the size of eQVzz/h, for the isotope's tabulated quadrupole moment Q (Stone, IAEA, INDC(NDS)-0833, 2021). A site's number counts its element's sites in the structure's order. The gradients are calculated with harder PAW data than usual, which can change the gradients at elements other than U by about a tenth.", "Spin–orbit coupling is left out, which can move the gradients at and beside U. In our tests it moved some heavy elements' by next to nothing, and Bi's in Bi₂Se₃ by over half.", "The remaining notes are on the crystal's structure and ground state.", "Where empty 5f levels set the gap, that in r²SCAN can be far narrower than a hybrid functional's, and we haven't tested it against measurement.", "With spin–orbit coupling a gap in r²SCAN is usually too narrow, so it needn't be nearer the real one than the gap without."], "caution": "Some of these results are doubtful; see the notes after them.", "structure": {"cell": {"a": 6.957, "b": 19.675, "c": 7.262}, "sites": [["K", "4g", 0.1905, 0.3129, 0], ["U", "2b", 0, 0, 0.5], ["U", "4g", 0.2294, 0.044, 0], ["U", "4h", 0.023, 0.7839, 0.5], ["U", "4h", 0.0532, 0.5968, 0.5], ["O", "4e", 0, 0, 0.193], ["O", "4g", 0.1095, 0.1232, 0], ["O", "4g", 0.1647, 0.461, 0], ["O", "4h", 0.0689, 0.0938, 0.5], ["O", "4h", 0.163, 0.3262, 0.5], ["O", "4h", 0.193, 0.4867, 0.5], ["O", "4h", 0.205, 0.6929, 0.5], ["O", "8i", 0.0247, 0.7803, 0.251], ["O", "8i", 0.0805, 0.5928, 0.241]], "relaxed_in": "r²SCAN", "starting_structure": "a calculated one from the Materials Project"}, "values": {"sites": {"K": {"Vzz_1e21_V_per_m2": -0.26, "asymmetry": 0.7, "isotope": "39K", "quadrupole_coupling_size_MHz": 0.382, "highest_NQR_line_MHz": 0.206}, "U1": {"Vzz_1e21_V_per_m2": 46.5, "asymmetry": 0.17, "Vzz_axis": "at 21° to its shortest bond (to O)"}, "U2": {"Vzz_1e21_V_per_m2": 77.4, "asymmetry": 0.33, "Vzz_axis": "towards a neighbouring O"}, "U3": {"Vzz_1e21_V_per_m2": 85.8, "asymmetry": 0.86, "Vzz_axis": "along c (towards a neighbouring O)"}, "U4": {"Vzz_1e21_V_per_m2": -53.1, "asymmetry": 0.37, "Vzz_axis": "along b"}, "O1": {"Vzz_1e21_V_per_m2": -5.0, "asymmetry": 0.4, "isotope": "17O", "quadrupole_coupling_size_MHz": 3.09, "highest_NQR_line_MHz": 0.901}, "O2": {"Vzz_1e21_V_per_m2": 0.41, "asymmetry": 0.01, "isotope": "17O", "quadrupole_coupling_size_MHz": 0.251, "highest_NQR_line_MHz": 0.075}, "O3": {"Vzz_1e21_V_per_m2": 0.82, "asymmetry": 0.12, "isotope": "17O", "quadrupole_coupling_size_MHz": 0.507, "highest_NQR_line_MHz": 0.152}, "O4": {"Vzz_1e21_V_per_m2": -2.36, "asymmetry": 0.42, "isotope": "17O", "quadrupole_coupling_size_MHz": 1.46, "highest_NQR_line_MHz": 0.425}, "O5": {"Vzz_1e21_V_per_m2": -3.03, "asymmetry": 0.3, "isotope": "17O", "quadrupole_coupling_size_MHz": 1.87, "highest_NQR_line_MHz": 0.552}, "O6": {"Vzz_1e21_V_per_m2": -2.15, "asymmetry": 0.67, "isotope": "17O", "quadrupole_coupling_size_MHz": 1.33, "highest_NQR_line_MHz": 0.372}, "O7": {"Vzz_1e21_V_per_m2": -3.89, "asymmetry": 0.44, "isotope": "17O", "quadrupole_coupling_size_MHz": 2.41, "highest_NQR_line_MHz": 0.697}, "O8": {"Vzz_1e21_V_per_m2": -1.15, "asymmetry": 0.95, "isotope": "17O", "quadrupole_coupling_size_MHz": 0.714, "highest_NQR_line_MHz": 0.19}, "O9": {"Vzz_1e21_V_per_m2": 3.03, "asymmetry": 0.67, "isotope": "17O", "quadrupole_coupling_size_MHz": 1.88, "highest_NQR_line_MHz": 0.525}}}, "ground_state": {"method": "r²SCAN", "program": "dft", "energy_above_hull_meV_per_atom": 9, "magnetic_order": "none"}, "notes_on_the_results": {"notes": ["Where the asymmetry is near 1, Vzz's sign and axis say little.", "The remaining notes are on the crystal's structure and ground state.", "The ground state's band edges weren't searched for again with spin–orbit coupling, so its gap with that may be too wide."]}, "run_times": {"this_property": ["r²SCAN single point with electric field gradients (62 atoms, 36 k-points, 800 eV cutoff): 9.6 min on 16 vCPUs (Intel Xeon)."]}}